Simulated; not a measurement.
{"formula": "Pb2CdTeO6", "space_group": "C2/c", "property": "vacancy", "of": {"defect": "Pb vacancy", "charge": 0}, "method": {"name": "r²SCAN supercell, relaxed in a fixed cell", "program": "dft", "known_error": "In 25 pure metals the vacancy's energy was 0.3 eV from the measured one on average and up to 1.1 eV off, and five vacancies other than O's in compounds with a gap were 0.2 to 1.1 eV too low; no alloy or metallic compound was checked, and of magnetic compounds only two oxides, whose O vacancies were 0.3 and 0.9 eV too high."}, "notes": ["Only the neutral defect was calculated, though in a crystal with a gap a charged one may cost less.", "The values leave out spin–orbit coupling.", "The remaining notes are on the crystal's structure and ground state.", "The gap of an oxide of Zn, Cd, In or tetravalent Sn in r²SCAN is often half the real one."], "structure": {"cell": {"a": 10.112, "b": 5.728, "c": 10.21, "beta": 107.28}, "sites": [["Pb", "8f", 0.1294, 0.2304, 0.6219], ["Cd", "4e", 0, 0.2552, 0.25], ["Te", "4c", 0.25, 0.25, 0], ["O", "8f", 0.0992, 0.1992, 0.0785], ["O", "8f", 0.1553, 0.05, 0.8493], ["O", "8f", 0.1642, 0.4733, 0.3998]], "relaxed_in": "r²SCAN", "starting_structure": "a calculated one from the Open Quantum Materials Database"}, "values": {"formation_energy_with_its_atom_put_in_its_element_eV": null, "element_as": null, "change_of_net_moment_muB": null}, "ground_state": {"method": "r²SCAN", "program": "dft", "energy_above_hull_meV_per_atom": 5, "magnetic_order": "none"}, "notes_on_the_results": {"notes": ["Its energy isn't settled. Of the 21 atoms over 5.0 Å away, it moves 1 by more than the 0.5 Å that is allowed. The largest such move is O's 0.55 Å, so the supercell may be too small for it, or the crystal unstable. In a supercell of 60 atoms that repeats every 10.0 Å, the calculation gave 4.50 eV for the vacancy, against fcc Pb (space group Fm-3m). A lone vacancy's energy in this crystal may be very different, so nothing here counts as a value. A learned potential (PET-OMat) gave DFT its first guess. Four further starting structures for DFT had a new bond between two of the vacancy's anions. Those gave no clearly lower form."]}, "run_times": {"this_property": ["The learned potential PET-OMat, relaxations of a supercell with a vacancy (59 atoms, 1 defect position): 65 s on 16 vCPUs (AMD EPYC).", "r²SCAN relaxation in a fixed cell, 7 runs (8 k-points): from 27 s (60 atoms, 6 steps) to 77 s (59 atoms, 20 steps) on 16 vCPUs (AMD EPYC), summing to 6.2 min.", "r²SCAN single point, 14 runs (59 atoms): from 18 s (8 k-points) to 39 s (3×3×3 k-mesh) on 16 vCPUs (AMD EPYC), summing to 6.6 min.", "r²SCAN single point (20 atoms, 81 k-points): 18 s on 4 vCPUs (AMD EPYC).", "Together these used 3.7 vCPU-hours.", "Its runs, timed or not, include those on the perfect crystal, but not any shared ones behind its element's energy."]}}